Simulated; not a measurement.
{"formula": "SrSn2As2", "space_group": "R-3m", "property": "band gap", "method": {"name": "HSE06, without phonons or spin–orbit coupling, but for the values that name the coupling", "program": "dft", "known_error": "In our tests HSE06 closed several narrow gaps, of up to 0.3 eV, and an optical one of 0.75 eV. A zero can also be false where the real crystal has a lower symmetry."}, "caution": "The crystal's structure or ground state is in some doubt; see the notes after the results.", "structure": {"cell": {"a": 4.225, "c": 26.698}, "sites": [["Sr", "3a", 0, 0, 0], ["Sn", "6c", 0, 0, 0.2088], ["As", "6c", 0, 0, 0.4071]], "relaxed_in": "r²SCAN+rVV10", "starting_structure": "a measured one from the Crystallography Open Database"}, "values": {"band_gap_eV": 0.0, "band_gap_with_spin_orbit_eV": 0.0}, "ground_state": {"method": "r²SCAN+rVV10", "program": "dft", "energy_above_hull_meV_per_atom": 0, "band_gap_eV": 0.0, "band_gap_with_spin_orbit_eV": 0.0, "magnetic_order": "none"}, "notes_on_the_results": {"notes": ["The bands touch, cross or nearly do, so any gap is under 0.05 eV.", "The band edges aren't followed once the gap has closed, so how far the bands overlap or have crossed is unknown.", "When HSE06 is made self-consistent with spin–orbit coupling, any gap is still under 0.05 eV.", "The remaining notes are on the crystal's structure and ground state.", "The ground state's bands, in r²SCAN+rVV10, touch or overlap only slightly, and that functional can close a real gap."]}, "run_times": {"this_property": ["HSE06 single point with band energies (5 atoms, 121 k-points, bands at 3 k-points): 57 s on 16 vCPUs (AMD EPYC).", "HSE06+SOC single point with band energies (5 atoms, 121 k-points, bands at 1 k-point): 96 s on 16 vCPUs (AMD EPYC).", "Together these used 41 vCPU-minutes."]}}